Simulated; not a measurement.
{"formula": "Ti5Si2Sb2", "space_group": "Cmce", "property": "plasma frequency and Fermi velocity", "method": {"name": "r²SCAN", "program": "The DFT code and BoltzTraP2 26.3.1", "known_error": "In our tests on 28 metals, its plasma frequencies missed the measured ones by 13% in the median and were mostly too high, most of all in the magnets Fe and FeSn, at 1.7 and 2.6 times the measured."}, "notes": ["BoltzTraP2 interpolated the bands from 763 irreducible k-points. The sums over the Fermi surface are at 300 K, without spin–orbit coupling. The plasma frequency is Drude's, unscreened. All electrons are taken to have one mean free path λ, which isn't calculated. Correlations that make electrons heavier are left out."], "structure": {"cell": {"a": 13.452, "b": 6.873, "c": 6.807}, "sites": [["Ti", "4a", 0, 0, 0], ["Ti", "16g", 0.1209, 0.1641, 0.3315], ["Si", "8f", 0, 0.1272, 0.6258], ["Sb", "8d", 0.209, 0, 0]], "relaxed_in": "r²SCAN", "starting_structure": "a calculated one from the Alexandria database"}, "values": {"plasma_frequency_eV": 1.75, "rms_fermi_velocity_1e5_m_per_s": 1.83, "resistivity_times_mean_free_path_1e-16_ohm_m2": 32.4, "lowest_plasma_frequency_eV": 1.64, "highest_plasma_frequency_eV": 1.81, "resistivity_times_mean_free_path_along_best_axis_1e-16_ohm_m2": 29.5, "resistivity_times_mean_free_path_along_worst_axis_1e-16_ohm_m2": 38.0}, "ground_state": {"method": "r²SCAN", "program": "dft", "energy_above_hull_meV_per_atom": 0, "magnetic_order": "none"}, "notes_on_the_results": {"notes": ["The plasma frequency is 1.81 eV along a, 1.81 along b and 1.64 along c, with a root mean square of 1.75. On their own k-mesh, these sums have 0.61 states per eV and atom at the Fermi level.", "The resistivity times λ is 29.5 × 10⁻¹⁶ Ω m² along b, 31.0 along a and 38.0 along c, with a harmonic mean of 32.4."]}, "run_times": {"this_property": ["r²SCAN single point with band energies, 7 runs (18 atoms, 128 k-points): from 14 s (bands at 58 k-points) to 53 s (bands at 290 k-points) on 16 vCPUs (AMD EPYC), summing to 4.1 min.", "BoltzTraP2, band interpolation and Boltzmann transport, 4 runs (18 atoms): from 3 s (10 bands, 58 irreducible k-points) to 5 s (11 bands, 763 irreducible k-points) on 4 vCPUs (AMD EPYC), summing to 14 s.", "Together these used 66 vCPU-minutes."]}}